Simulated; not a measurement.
{"formula": "Ag2InGaTe4", "space_group": "I-42m", "property": "Seebeck coefficient against doping and temperature", "of": {"carriers": "holes"}, "method": {"name": "Boltzmann equation at a constant relaxation time, on r²SCAN's bands with spin–orbit coupling and without rVV10", "program": "The DFT code and BoltzTraP2 26.3.1", "known_error": "In our tests on six undoped semimetals at 300 K, it had the wrong sign in four, and missed the measured coefficients by 9 to 177 μV/K. In later tests with the DFT code on ScAs and WSi₂, whose bands overlap by over 1 eV, it had the right signs, and missed their small coefficients by up to 7 μV/K. In our tests on 18 doped crystals with gaps under 1 eV in r²SCAN, it missed 76 measured coefficients by 24 μV/K in the median, and nine in ten by under 100."}, "notes": ["BoltzTraP2 interpolated the bands from 141 k-points that symmetry leaves distinct, and misses further points near the edges by about 2 meV.", "The undoped values hang on the gap, and the coefficient above all on the assumption that electrons and holes have the same relaxation time.", "Each mass is that of one parabolic band with as many holes and the same conductivity or Seebeck coefficient. Those are of the holes alone, and count the undoped crystal's own among them.", "The values without an axis are for grains of all orientations side by side.", "While one sign of carrier conducts, the coefficient depends on how the relaxation time changes with energy, and not on its length. The second set of values has scattering in proportion to the density of states, which in doped crystals missed measurements by more, nearly always falling short, and sometimes had the wrong sign.", "Doping only moves the Fermi level in the static crystal's bands, which is crude at 10²¹ per cm³. Phonon drag and polarons are left out, and whether the crystal can be so doped or so heated isn't calculated.", "The remaining notes are on the crystal's structure and ground state.", "r²SCAN+rVV10 puts Cu's and Ag's filled d levels too high, so such a compound's gap is typically 0.6 to 1.1 eV too narrow, and can close.", "With spin–orbit coupling a gap in r²SCAN+rVV10 is usually too narrow, so it needn't be nearer the real one than the gap without."], "caution": "Some of these results are doubtful; see the notes after them.", "structure": {"cell": {"a": 6.249, "c": 12.999}, "sites": [["Ag", "4d", 0, 0.5, 0.25], ["In", "2a", 0, 0, 0], ["Ga", "2b", 0, 0, 0.5], ["Te", "8i", 0.2372, 0.2372, 0.3763]], "relaxed_in": "r²SCAN+rVV10", "starting_structure": "a calculated one from the Alexandria database"}, "values": {"net_doping_per_cm3": [1e+18, 1e+19, 1e+20, 1e+21], "seebeck_coefficient_microvolt_per_K": {"300 K": [126, 192, 102, 37], "600 K": [-83, 166, 174, 75], "900 K": [-101, -12, 212, 107]}, "seebeck_coefficient_with_scattering_by_density_of_states_microvolt_per_K": {"300 K": [-151, -47, 43, -6], "600 K": [-68, -119, -10, 2], "900 K": [-50, -69, -85, 12]}, "seebeck_coefficient_by_axis_microvolt_per_K": {"a": {"300 K": [117, 181, 102, 40], "600 K": [-87, 156, 174, 80], "900 K": [-106, -18, 214, 114]}, "c": {"300 K": [158, 218, 101, 31], "600 K": [-72, 190, 173, 62], "900 K": [-88, 6, 208, 90]}}, "conductivity_over_relaxation_time_1e18_per_ohm_m_s": {"300 K": [0.14, 0.65, 4.9, 40], "600 K": [0.7, 0.75, 4.7, 38], "900 K": [2.0, 1.8, 4.6, 36]}, "conductivity_over_relaxation_time_by_axis_1e18_per_ohm_m_s": {"a": {"300 K": [0.16, 0.7, 5.0, 42], "600 K": [0.77, 0.81, 4.9, 41], "900 K": [2.2, 2.0, 4.9, 39]}, "c": {"300 K": [0.093, 0.54, 4.5, 35], "600 K": [0.55, 0.64, 4.4, 33], "900 K": [1.6, 1.5, 4.2, 30]}}, "undoped_seebeck_coefficient_microvolt_per_K": {"300 K": -107, "600 K": -113, "900 K": -110}, "undoped_seebeck_coefficient_with_scattering_by_density_of_states_microvolt_per_K": {"300 K": -101, "600 K": -59, "900 K": -48}, "undoped_seebeck_coefficient_by_axis_microvolt_per_K": {"a": {"300 K": -106, "600 K": -115, "900 K": -114}, "c": {"300 K": -109, "600 K": -106, "900 K": -97}}, "undoped_conductivity_over_relaxation_time_1e18_per_ohm_m_s": {"300 K": 0.16, "600 K": 0.76, "900 K": 2.0}, "undoped_conductivity_over_relaxation_time_by_axis_1e18_per_ohm_m_s": {"a": {"300 K": 0.19, "600 K": 0.83, "900 K": 2.2}, "c": {"300 K": 0.11, "600 K": 0.6, "900 K": 1.7}}, "undoped_carriers_of_each_sign_per_cm3": {"300 K": 2.5e+17, "600 K": 2.5e+18, "900 K": 9.9e+18}, "fermi_level_below_the_valence_band_top_eV": {"300 K": [-0.02, 0.04, 0.15, 0.42], "600 K": [-0.09, -0.02, 0.12, 0.4], "900 K": [-0.12, -0.08, 0.08, 0.37]}, "conductivity_mass_in_electron_masses": {"300 K": [0.34, 0.44, 0.58, 0.71], "600 K": [0.52, 0.53, 0.6, 0.74], "900 K": [0.6, 0.61, 0.64, 0.79]}, "seebeck_mass_in_electron_masses": {"300 K": [0.31, 0.43, 0.79, 1.2], "600 K": [0.63, 0.67, 0.84, 1.3], "900 K": [0.85, 0.85, 0.94, 1.3]}, "highest_power_factor_over_relaxation_time_1e10_W_per_m_K2_s": {"300 K": 5.5, "600 K": 22, "900 K": 41}, "doping_at_that_power_factor_per_cm3": {"300 K": 1e+21, "600 K": 1e+21, "900 K": 1e+21}, "seebeck_coefficient_at_that_power_factor_microvolt_per_K": {"300 K": 37, "600 K": 75, "900 K": 107}, "with_a_coefficient_of_at_least_100_microvolt_per_K": {"highest_power_factor_over_relaxation_time_1e10_W_per_m_K2_s": {"300 K": 5.0, "600 K": 18}, "doping_at_that_power_factor_per_cm3": {"300 K": 1e+20, "600 K": 4e+20}, "seebeck_coefficient_at_that_power_factor_microvolt_per_K": {"300 K": 102, "600 K": 101}}, "gap_of_these_bands_eV": 0.04}, "ground_state": {"method": "r²SCAN+rVV10", "program": "dft", "energy_above_hull_meV_per_atom": 18, "magnetic_order": "none"}, "notes_on_the_results": {"notes": ["The undoped crystal's own electrons and holes change the coefficient by 10 μV/K or more up to 10¹⁸ per cm³ at 300 K, up to 10¹⁹ at 600 K and up to 10²⁰ at 900 K, and the second set's often at heavier doping and lower temperature too. Those values, of which some even have their sign reversed, hang on the gap, and on giving electrons and holes the same relaxation time. r²SCAN usually makes a gap too narrow. HSE06 gives these bands a gap of 0.43 eV.", "The bands have a gap of 0.04 eV, against a gap of 0.23 eV without spin–orbit coupling. A narrow gap or an overlap can change much with the method, and these results with it.", "Within 0.3 eV of their top, the valence bands have maxima at Γ (one valley) and at Γ (one valley, 0.15 eV lower).", "The highest power factor is sought among the dopings of 10¹⁷ to 10²¹ per cm³ that give the coefficient the carriers' own sign, and leave the Fermi level within 0.5 eV of the gap. At 300, 600 and 900 K it is still rising at one of those limits. At 300 and 600 K its coefficient is under 100 μV/K in size, so the carriers' own conduction of heat would leave a poor thermoelectric.", "The remaining notes are on the crystal's structure and ground state.", "Another structure of this formula, one from the Materials Project in space group I-4, lies 17 meV per atom below the crystal."]}, "run_times": {"this_property": ["r²SCAN single point, 2 runs (8 atoms): 11 s (36 k-points) and 19 s (147 k-points) on 4 vCPUs (Intel Xeon).", "r²SCAN single point with band energies, 4 runs (8 atoms, 5×5×5 k-mesh): from 20 s (bands at 10 k-points) to 55 s (bands at 61 k-points) on 4 vCPUs (Intel Xeon), summing to 2.0 min.", "r²SCAN+SOC single point with band energies, 4 runs (8 atoms, 75 k-points): from 15 s (bands at 18 k-points) to 34 s (bands at 74 k-points) on 16 vCPUs (AMD EPYC), summing to 93 s.", "BoltzTraP2, band interpolation and Boltzmann transport (8 atoms, 10 bands, 141 irreducible k-points): 9 s on 4 vCPUs (AMD EPYC).", "BoltzTraP2, band interpolation and search for valleys (8 atoms, 10 bands, 141 irreducible k-points): 7 s on 4 vCPUs (AMD EPYC).", "Together these used 36 vCPU-minutes."]}}